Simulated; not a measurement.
{"formula": "AgSnO(AsO4)", "space_group": "C2/c", "property": "point defect", "of": {"defect": "As on Sn's site"}, "method": {"name": "r²SCAN supercell at one k-point, searched from several starting structures in PBEsol, corrected for its size, and set against HSE06's band edges", "program": "VASP 6.6.1, with our DFT code for the band edges and the permittivity, and pydefect 0.10.1 for the correction"}, "notes": ["Charges from +1 to −1 were calculated, in a supercell of 80 atoms whose images lie 10.4 Å apart. There, at one mean-value k-point, away from Γ, VASP relaxed eleven defect structures with PBEsol, and then, with r²SCAN, the best at each charge that the defect held. A relaxation stops, often at its first step in the second functional, once it is predicted to gain under 4 meV more in the first or 8 meV in the second, and that gain is counted. One that runs out of steps may have up to 50 meV left. The size correction (after Kumagai and Oba) uses a static permittivity of 9.2 to 11.6 by axis.", "Only the nearest neighbours are listed, so longer bonds may be left out.", "The remaining notes are on the crystal's structure and ground state.", "r²SCAN puts Cu's and Ag's filled d levels too high, so such a compound's gap is typically 0.8 to 1.5 eV too narrow, and can close."], "caution": "Some of these results are doubtful; see the notes after them.", "values": {"host_band_gap_eV": 2.3, "stable_charges": [1, -1], "further_charges_may_be_stable": true, "transition_levels": [{"charges": "+1/-1", "above_valence_band_eV": 1.91, "below_conduction_band_eV": 0.39}], "formation_energy_with_fermi_level_at_valence_band_top_eV": {"+1": -0.4, "-1": 3.42}, "formation_energy_with_fermi_level_in_mid_gap_eV": 0.74, "growth_for_these_energies": {"chemical_potentials_from_elements_at_0_K_eV": {"As": -1.85, "Sn": -3.51}, "in_equilibrium_with": ["elemental Ag", "solid SnO₂ from the Materials Project", "solid SnAs₂O₇ (structure by analogy)", "solid Ag₃AsO₄ (structure by analogy)"]}}, "structure": {"cell": {"a": 6.998, "b": 9.05, "c": 7.32, "beta": 114.95}, "sites": [["Ag", "4e", 0, 0.3321, 0.25], ["Sn", "4a", 0, 0, 0], ["As", "4e", 0, 0.6819, 0.25], ["O", "4e", 0, 0.0788, 0.25], ["O", "8f", 0.1032, 0.2114, 0.6235], ["O", "8f", 0.1838, 0.4315, 0.9159]], "relaxed_in": "r²SCAN", "starting_structure": "a calculated one from the Alexandria database"}, "ground_state": {"method": "r²SCAN", "program": "our DFT code", "energy_above_hull_meV_per_atom": 2, "magnetic_order": "none"}, "notes_on_the_results": {"notes": ["Aligned by the mean electrostatic potential, HSE06's valence-band top lies 0.92 eV below r²SCAN's, and its conduction-band bottom 0.35 eV above r²SCAN's, whose gap is 1.02 eV with the supercell's settings. These values leave out spin–orbit coupling, which narrows the ground state's gap by 0.05 eV. Unless it is said below, a deep level stays put while those edges move, so its depth changes by that edge's shift.", "The level (+1/−1) takes more than one electron at once, but there the charge 0 lies 0.03 eV higher, so near that a negative U isn't shown.", "At a charge of +1, it has 6 O at 1.76 to 1.95 Å, where Sn had 6 O at 1.96 to 2.12 Å. At a charge of −1, it has 6 O at 1.95 to 2.23 Å, where Sn had 6 O at 1.96 to 2.12 Å.", "By these energies the crystal can't form from O₂ at 1000 K and 1 bar (−1.10 eV for O), so, of the growths that its competing phases allow, the one that needs the least of that gas is taken, whether or not it is the best. These energies put the crystal 2 meV per atom above its competing phases of other formulas, which is within the functional's error, so it is taken as level with them, which narrows the chemical potentials' range or fixes them.", "At a charge of −1 the defect can capture a hole from the valence-band top, which frees 1.88 eV. Its luminescence isn't settled, since its level (0/−1) turns on whether one of its orbitals moves with a band edge, which is in doubt, so these numbers are only for information. The atoms then move, by 3.7 amu^½ Å in mass-weighted distance, and give 0.72 eV to phonons, so the emission peaks at 1.15 eV. Of that relaxation, 0.27 eV is the correction for the cell's size, mostly for the ions' polarisation beyond it. The motion and its forces are only those within the cell. By the forces that set off that motion, the phonons' mean energy is 58 meV, and so the Huang–Rhys factor is 13. That makes the band 0.48 eV wide at half its height in the cold, and 0.54 eV at 300 K. The two states' parabolas cross 0.46 eV up, which is the classical barrier to capture without light. Any error in HSE06's gap passes into these energies. This capture is at the level (0/−1), 1.88 eV above the valence-band top and 0.42 eV below the conduction-band bottom. That isn't among the levels above, since the state at a charge of 0 misses being stable by 0.03 eV where it comes nearest. In that state, with one unpaired electron and 39% of the atoms' spin on one As and two O, it has 6 O at 1.82 to 2.03 Å, where Sn had 6 O at 1.96 to 2.12 Å.", "Not every starting structure settled in the search for a distortion that traps an electron at a charge of +1, so a lower state at a charge of 0 may have been missed.", "These numbers aren't settled, and are only for information. With the Fermi level at the valence-band top, the formation energy came out at 1.54 eV at a charge of 0.", "With the Fermi level less than 0.40 eV above the valence-band top its energy is below zero, so it would form until it had pushed the Fermi level back."], "on_the_method": {"known_error": "This sort of defect wasn't checked systematically, but donors' levels deeper than 0.1 eV were 0.4 eV from measured ones on average, and anion vacancies' 0.6 eV; formation energies were 0.5 eV off for Schottky and Frenkel pairs, nearly all in halides, and a like calculation of neutral oxygen vacancies was 0.8 eV off."}}, "run_times": {"this_property": ["Our DFT code, r²SCAN single point (16 atoms, 45 k-points): 6 s on 4 vCPUs (AMD EPYC).", "Our DFT code, HSE06 single point with band energies (16 atoms, 84 k-points, bands at 2 k-points): 1.9 min on 16 vCPUs (AMD EPYC).", "Our DFT code, r²SCAN single point with band energies (16 atoms, 100 k-points, bands at 4 k-points): 13 s on 4 vCPUs (AMD EPYC).", "Our DFT code, r²SCAN DFPT Γ-point phonons, permittivity and Born charges with their ground state (16 atoms, 120 k-points, further k-points of its own for the field's response): 1.8 min on 16 vCPUs (AMD EPYC).", "pydefect, finite-size charge corrections, 11 runs: 2 to 3 s each on 4 vCPUs (AMD EPYC), summing to 24 s.", "Its runs, timed or not, include those on the perfect crystal, and any on an element, but not those behind its hull of competing phases."]}}